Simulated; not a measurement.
{"formula": "C24H16Cl2CuN2O4", "space_group": "P-1", "property": "electric field gradients and quadrupole couplings", "method": {"name": "r²SCAN+rVV10", "program": "dft", "known_error": "In our tests on 74 crystals, none a known magnet or with a U, 83 quadrupole couplings lay typically 10% from the measured ones, but small ones can be far off, and in four salts with nearly degenerate d orbitals Fe's Mössbauer splittings were mostly 1.6 to 3 times too large."}, "notes": ["The gradients are for atoms at rest. Vzz is the tensor's principal value of largest size. A coupling is the size of eQVzz/h, for the isotope's tabulated quadrupole moment Q (Stone, IAEA, INDC(NDS)-0833, 2021). A site's number counts its element's sites in the structure's order.", "The gradients are those of the magnetic state, whose order, uneven filling of the orbitals or slight distortion can give a site a gradient or an asymmetry that the structure's symmetry forbids. Where it makes a site's atoms differ, the largest is given. An NQR line leaves out the hyperfine field of that order, which would split it.", "Our tests had no ²H, and no ¹⁴N in a molecule. Where water or a CH₃, NH₃ or NH₄ group turns, a measured coupling is an average, and can be far smaller.", "The remaining notes are on the crystal's structure and ground state.", "r²SCAN binds monovalent Cu in oxides too weakly against divalent Cu and the metal, by about 0.1 eV for each Cu atom in our test against measurement. So it makes Cu₂O unstable against CuO and Cu, though the real one is stable.", "Without a U, the gap in r²SCAN+rVV10 of a compound with moments on an open d shell can be several times too narrow.", "r²SCAN+rVV10 can choose the wrong magnetic order, or give one to a crystal that really has none."], "caution": "Some of these results are doubtful; see the notes after them.", "values": {"sites": {"N": {"Vzz_1e21_V_per_m2": -5.75, "asymmetry": 0.21, "isotope": "14N", "quadrupole_coupling_size_MHz": 2.84, "highest_NQR_line_MHz": 2.28}, "H1": {"Vzz_1e21_V_per_m2": 2.74, "asymmetry": 0.06, "isotope": "2H", "quadrupole_coupling_size_MHz": 0.19, "highest_NQR_line_MHz": 0.145}, "H2": {"Vzz_1e21_V_per_m2": 2.87, "asymmetry": 0.03, "isotope": "2H", "quadrupole_coupling_size_MHz": 0.199, "highest_NQR_line_MHz": 0.151}, "H3": {"Vzz_1e21_V_per_m2": 2.88, "asymmetry": 0.08, "isotope": "2H", "quadrupole_coupling_size_MHz": 0.199, "highest_NQR_line_MHz": 0.153}, "H4": {"Vzz_1e21_V_per_m2": 2.92, "asymmetry": 0.07, "isotope": "2H", "quadrupole_coupling_size_MHz": 0.202, "highest_NQR_line_MHz": 0.155}, "H5": {"Vzz_1e21_V_per_m2": 2.82, "asymmetry": 0.08, "isotope": "2H", "quadrupole_coupling_size_MHz": 0.195, "highest_NQR_line_MHz": 0.15}, "H6": {"Vzz_1e21_V_per_m2": 2.85, "asymmetry": 0.05, "isotope": "2H", "quadrupole_coupling_size_MHz": 0.197, "highest_NQR_line_MHz": 0.15}, "H7": {"Vzz_1e21_V_per_m2": 2.9, "asymmetry": 0.04, "isotope": "2H", "quadrupole_coupling_size_MHz": 0.2, "highest_NQR_line_MHz": 0.152}, "H8": {"Vzz_1e21_V_per_m2": 2.77, "asymmetry": 0.03, "isotope": "2H", "quadrupole_coupling_size_MHz": 0.192, "highest_NQR_line_MHz": 0.145}, "Cu": {"Vzz_1e21_V_per_m2": -4.68, "asymmetry": 0.15, "Vzz_axis": "at 87° to its shortest bond (to O)", "isotope": "63Cu", "quadrupole_coupling_size_MHz": 24.9, "highest_NQR_line_MHz": 12.5}, "C1": {"Vzz_1e21_V_per_m2": 3.15, "asymmetry": 0.93}, "C2": {"Vzz_1e21_V_per_m2": 3.51, "asymmetry": 0.51}, "C3": {"Vzz_1e21_V_per_m2": 3.41, "asymmetry": 0.06}, "C4": {"Vzz_1e21_V_per_m2": 2.82, "asymmetry": 0.09}, "C5": {"Vzz_1e21_V_per_m2": 2.31, "asymmetry": 0.48}, "C6": {"Vzz_1e21_V_per_m2": 2.4, "asymmetry": 0.3}, "C7": {"Vzz_1e21_V_per_m2": 2.52, "asymmetry": 0.29}, "C8": {"Vzz_1e21_V_per_m2": 3.38, "asymmetry": 0.9}, "C9": {"Vzz_1e21_V_per_m2": -3.78, "asymmetry": 0.68}, "C10": {"Vzz_1e21_V_per_m2": 3.36, "asymmetry": 0.36}, "C11": {"Vzz_1e21_V_per_m2": 3.22, "asymmetry": 0.13}, "C12": {"Vzz_1e21_V_per_m2": 3.33, "asymmetry": 0.02}, "O1": {"Vzz_1e21_V_per_m2": -13.8, "asymmetry": 0.25, "isotope": "17O", "quadrupole_coupling_size_MHz": 8.53, "highest_NQR_line_MHz": 2.53}, "O2": {"Vzz_1e21_V_per_m2": 10.4, "asymmetry": 0.42, "isotope": "17O", "quadrupole_coupling_size_MHz": 6.43, "highest_NQR_line_MHz": 1.87}, "Cl": {"Vzz_1e21_V_per_m2": 34.1, "asymmetry": 0.12, "isotope": "35Cl", "quadrupole_coupling_size_MHz": 67.3, "highest_NQR_line_MHz": 33.7}}}, "structure": {"cell": {"a": 5.196, "b": 8.997, "c": 11.847, "alpha": 108.26, "beta": 87.58, "gamma": 100.14}, "sites": [["N", "2i", 0.2009, 0.8224, 0.9931], ["H", "2i", 0.0428, 0.3384, 0.1384], ["H", "2i", -0.0237, 0.0804, 0.4497], ["H", "2i", 0.1583, 0.432, 0.8563], ["H", "2i", 0.1569, 0.5881, 0.5517], ["H", "2i", 0.2474, 0.191, 0.636], ["H", "2i", 0.3127, 0.2471, 0.8667], ["H", "2i", 0.4246, 0.7073, 0.7368], ["H", "2i", 0.4732, 0.964, 0.1225], ["Cu", "1a", 0, 0, 0], ["C", "2i", 0.1208, 0.6749, 0.9196], ["C", "2i", 0.1024, 0.0982, 0.2338], ["C", "2i", 0.1679, 0.1512, 0.4508], ["C", "2i", 0.2353, 0.547, 0.9182], ["C", "2i", 0.2608, 0.1774, 0.3454], ["C", "2i", 0.3457, 0.6616, 0.5517], ["C", "2i", 0.3167, 0.2147, 0.5547], ["C", "2i", 0.4048, 0.8444, 0.0658], ["C", "2i", 0.441, 0.6923, 0.4485], ["C", "2i", 0.4407, 0.5673, 0.9971], ["C", "2i", 0.4736, 0.2782, 0.9293], ["C", "2i", 0.4959, 0.7281, 0.6549], ["O", "2i", 0.1007, -0.0017, 0.7682], ["O", "2i", 0.1964, 0.1339, 0.1409], ["Cl", "2i", 0.2524, 0.6107, 0.3187]], "relaxed_in": "r²SCAN+rVV10", "starting_structure": "a measured one from the Crystallography Open Database"}, "ground_state": {"method": "r²SCAN+rVV10", "program": "dft", "energy_above_hull_meV_per_atom": 274, "magnetic_order": "ferromagnetic", "kind_of_order_is_decided_in_this_method": false}, "notes_on_the_results": {"notes": ["By Löwdin's projections, Cu's d orbitals hold 9.32 electrons, and dxy + dx²−y² − (dxz + dyz)/2 − dz² is −0.54, with z along the axis of Vzz. These counts move charge from anions to cations, so they compare only between sites with like neighbours, and to about 0.03 electron. A positive imbalance makes Vzz more positive, but uneven p orbitals, which aren't counted, often outweigh it.", "Where the asymmetry is near 1, Vzz's sign and axis say little.", "The remaining notes are on the crystal's structure and ground state.", "Its volume ends 6% smaller than in the measured structure from which it began. The calculation leaves out thermal and zero-point expansion.", "The magnetic order is undecided, since the lowest states are too close to rank with confidence."]}, "run_times": {"this_property": ["r²SCAN+rVV10 single point with electric field gradients (49 atoms, 96 k-points, spin-polarised): 77 s on 16 vCPUs (AMD EPYC).", "r²SCAN+rVV10 single point (49 atoms, 96 k-points, spin-polarised): 1.8 min on 16 vCPUs (AMD EPYC).", "Together these used 49 vCPU-minutes."]}}